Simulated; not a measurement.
{"formula": "Sr2CeO4", "space_group": "Pbam", "property": "electronic permittivity and Born charges", "method": {"name": "HSE06 perturbation theory, with the ions held, on the structure from r²SCAN", "program": "dft", "known_error": "In our tests of HSE06 on 19 crystals without moments, the electronic permittivity was typically 2% from the measured one, and at worst 35% too low."}, "notes": ["The indices and the reflectance, at normal incidence, hold well below the gap and above the vibrations, and the polarisability is by Clausius and Mossotti's relation. A single permittivity is a mean over directions, and the single index and the reflectance follow from the mean electronic permittivity. The principal indices are listed lowest first, and the birefringence is their spread.", "Tensors have x along a and y in the plane of a and b, and a Born tensor is that of the atom at its site's listed position, with a row for each direction of the field. An element's sites are numbered in the structure's order.", "The structure's stability wasn't tested in HSE06.", "The remaining notes are on the crystal's structure and ground state.", "The gap in r²SCAN is typically 20 to 30% too narrow, by our tests."], "structure": {"cell": {"a": 6.118, "b": 10.336, "c": 3.617}, "sites": [["Sr", "4g", 0.0637, 0.3207, 0], ["Ce", "2b", 0, 0, 0.5], ["O", "4g", 0.2267, 0.0431, 0], ["O", "4h", 0.1434, 0.8058, 0.5]], "relaxed_in": "r²SCAN", "starting_structure": "a calculated one from the Materials Project"}, "values": {"electronic_permittivity": 3.76, "refractive_index": 1.94, "principal_refractive_indices": [1.893, 1.944, 1.979], "birefringence": 0.086, "reflectance_below_the_gap": 0.102, "electronic_polarisability_Å3_per_formula_unit": 13.1, "electronic_permittivity_tensor": [[3.58, 0, 0], [0, 3.78, 0], [0, 0, 3.92]], "born_charges_e": [{"site": "Sr", "mean": 2.45, "tensor": [[2.75, 0.1, 0], [0.45, 2.38, 0], [0, 0, 2.22]]}, {"site": "Ce", "mean": 4.77, "tensor": [[3.6, -0.46, 0], [-0.57, 4.91, 0], [0, 0, 5.8]]}, {"site": "O1", "mean": -2.48, "tensor": [[-2.48, -0.4, 0], [-0.33, -1.87, 0], [0, 0, -3.09]]}, {"site": "O2", "mean": -2.35, "tensor": [[-2.08, 0.45, 0], [0.53, -2.97, 0], [0, 0, -2.02]]}]}, "ground_state": {"method": "r²SCAN", "program": "dft", "energy_above_hull_meV_per_atom": 0, "magnetic_order": "none"}, "run_times": {"this_property": ["HSE06 single point (14 atoms, 24 k-points): 49 s on 16 vCPUs (AMD EPYC).", "HSE06 DFPT permittivity and Born charges with their ground state (14 atoms, 24 k-points): 5.1 min on 16 vCPUs (AMD EPYC).", "Together these used 94 vCPU-minutes."]}}